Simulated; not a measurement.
{"series": "A molecule breaks one of a surface atom's bonds (the etchant: H₂O; the proton's relay: none; the surface: Si₀.₅Ge₀.₅(100)-(2×1), with one H on each dimer atom; the site: 2; the atom's end groups: (OH); the atom's bonds to the solid: 3; the kind of bond: one to the solid)", "what_changes": "the bond", "about": "These values are gathered from the members' own records, and the series may have further members that aren't given here. A pair of members is compared in the methods that have both. The methods disagree on it if two put it in opposite orders, each by more than any stated margin, and it's otherwise too close to tell if one is within that margin. Signs are counted likewise. A percentage is null where the mean size is within the margin. Agreement between methods doesn't show that they're right.", "quantities": [{"quantity": "the barrier from the lowest earlier minimum on the surface to the saddle, in eV", "methods_and_checks": ["Plane-wave PAW DFT on slabs in VASP 6.6.1, with no zero-point terms. A learned potential proposed the structures, r²SCAN+rVV10 converged them, and any other method is a single point on those. Where 17 saddles from the same search were set against experiments, mostly for small molecules on silicon and metals, r²SCAN+rVV10's energy from the gas was off by 0.38 eV on average (70% of their mean size), and too low in 16. Against seven measured activation energies of eliminations from silanes, halodisilanes and germanes in the gas, r²SCAN+rVV10 with zero-point terms was off by 0.18 eV on average (8%), and missed our mark on the changes between like reactions (0.28 eV off, or about 100% of their mean size). On those molecules ωB97M-V (7%) and CCSD(T) (5%) met our marks. The highest step of one atom's removal didn't predict the measured activation energies of eight whole etches of Si and SiO₂, and missed our mark. Three of those, all by halogens or their atoms, had a stage for which no path to a stable product was found, and the other five were off by 0.8 eV on average (about 80%). These checks, and any counts of repeated searches, are from calculations in our DFT code, another code. The quickest 26 of 28 steps that were searched afresh in both codes had the same sort of outcome, though in one a search found only a part of the path. Their r²SCAN+rVV10 barriers and other energies differed by a mean 0.018 eV (under 2%), and by at most 0.05 eV but for two reaction energies (0.13 and 0.28 eV), whose searches probably found different products. The other 2 weren't compared. RPBE has no dispersion term, so can put a state that dispersion binds, as it does a large adsorbed molecule, far too high. The methods' agreement is therefore also counted without it. A value “on a cluster” is a hybrid's on the slab, corrected to the named method on a cluster that is cut from it, and so isn't independent of that hybrid's."], "members": [{"member": "to *Ge (a back bond)", "note": "Its own record lists a doubt.", "r²SCAN+rVV10": 1.47, "HSE06-D3(BJ)": 1.57, "rev-vdW-DF2": 1.43, "RPBE": 1.61, "ωB97M-V on a cluster": 1.55}, {"member": "to *GeH (a dimer bond)", "note": "Its own record lists a doubt.", "r²SCAN+rVV10": 1.23, "HSE06-D3(BJ)": 1.28, "rev-vdW-DF2": 1.16, "RPBE": 1.41, "ωB97M-V on a cluster": 1.25}, {"member": "to *Si (a back bond)", "note": "Its own record lists a doubt.", "r²SCAN+rVV10": 1.58, "HSE06-D3(BJ)": 1.61, "rev-vdW-DF2": 1.54, "RPBE": 1.7, "ωB97M-V on a cluster": 1.62}], "agreement": {"margin": 0.03, "all methods but RPBE and ωB97M-V on a cluster": {"on_each_member's_sign": {"agree": 3, "disagree": 0}, "on_each_pair's_order": {"agree": 3, "disagree": 0}}, "all methods": {"on_each_member's_sign": {"agree": 3, "disagree": 0}, "on_each_pair's_order": {"agree": 3, "disagree": 0}}, "HSE06-D3(BJ) against r²SCAN+rVV10": {"on_each_member's_sign": {"agree": 3, "disagree": 0}, "on_each_pair's_order": {"agree": 3, "disagree": 0}, "mean_difference": 0.06, "mean_absolute_difference_as_percent_of_the_mean_size": 4.2, "mean_absolute_difference_in_changes_between_members_as_percent_of_their_mean_size": 20.0}, "rev-vdW-DF2 against r²SCAN+rVV10": {"on_each_member's_sign": {"agree": 3, "disagree": 0}, "on_each_pair's_order": {"agree": 3, "disagree": 0}, "mean_difference": -0.05, "mean_absolute_difference_as_percent_of_the_mean_size": 3.5, "mean_absolute_difference_in_changes_between_members_as_percent_of_their_mean_size": 8.6}, "RPBE against r²SCAN+rVV10": {"on_each_member's_sign": {"agree": 3, "disagree": 0}, "on_each_pair's_order": {"agree": 3, "disagree": 0}, "mean_difference": 0.147, "mean_absolute_difference_as_percent_of_the_mean_size": 10.3, "mean_absolute_difference_in_changes_between_members_as_percent_of_their_mean_size": 17.1}, "ωB97M-V on a cluster against r²SCAN+rVV10": {"on_each_member's_sign": {"agree": 3, "disagree": 0}, "on_each_pair's_order": {"agree": 3, "disagree": 0}, "mean_difference": 0.0467, "mean_absolute_difference_as_percent_of_the_mean_size": 3.3, "mean_absolute_difference_in_changes_between_members_as_percent_of_their_mean_size": 17.1}}}, {"quantity": "the largest rise on the whole way from the reactants to the products, any desorption included, in eV", "methods_and_checks": ["Plane-wave PAW DFT on slabs in VASP 6.6.1, with no zero-point terms. A learned potential proposed the structures, r²SCAN+rVV10 converged them, and any other method is a single point on those. Where 17 saddles from the same search were set against experiments, mostly for small molecules on silicon and metals, r²SCAN+rVV10's energy from the gas was off by 0.38 eV on average (70% of their mean size), and too low in 16. Against seven measured activation energies of eliminations from silanes, halodisilanes and germanes in the gas, r²SCAN+rVV10 with zero-point terms was off by 0.18 eV on average (8%), and missed our mark on the changes between like reactions (0.28 eV off, or about 100% of their mean size). On those molecules ωB97M-V (7%) and CCSD(T) (5%) met our marks. The highest step of one atom's removal didn't predict the measured activation energies of eight whole etches of Si and SiO₂, and missed our mark. Three of those, all by halogens or their atoms, had a stage for which no path to a stable product was found, and the other five were off by 0.8 eV on average (about 80%). These checks, and any counts of repeated searches, are from calculations in our DFT code, another code. The quickest 26 of 28 steps that were searched afresh in both codes had the same sort of outcome, though in one a search found only a part of the path. Their r²SCAN+rVV10 barriers and other energies differed by a mean 0.018 eV (under 2%), and by at most 0.05 eV but for two reaction energies (0.13 and 0.28 eV), whose searches probably found different products. The other 2 weren't compared. RPBE has no dispersion term, so can put a state that dispersion binds, as it does a large adsorbed molecule, far too high. The methods' agreement is therefore also counted without it. A value “on a cluster” is a hybrid's on the slab, corrected to the named method on a cluster that is cut from it, and so isn't independent of that hybrid's."], "members": [{"member": "to *Ge (a back bond)", "note": "Its own record lists a doubt.", "r²SCAN+rVV10": 1.47, "HSE06-D3(BJ)": 1.57, "rev-vdW-DF2": 1.43, "RPBE": 1.61, "ωB97M-V on a cluster": 1.55}, {"member": "to *GeH (a dimer bond)", "note": "Its own record lists a doubt.", "r²SCAN+rVV10": 1.23, "HSE06-D3(BJ)": 1.28, "rev-vdW-DF2": 1.16, "RPBE": 1.41, "ωB97M-V on a cluster": 1.25}, {"member": "to *Si (a back bond)", "note": "Its own record lists a doubt.", "r²SCAN+rVV10": 1.58, "HSE06-D3(BJ)": 1.61, "rev-vdW-DF2": 1.54, "RPBE": 1.7, "ωB97M-V on a cluster": 1.62}], "agreement": {"margin": 0.03, "all methods but RPBE and ωB97M-V on a cluster": {"on_each_member's_sign": {"agree": 3, "disagree": 0}, "on_each_pair's_order": {"agree": 3, "disagree": 0}}, "all methods": {"on_each_member's_sign": {"agree": 3, "disagree": 0}, "on_each_pair's_order": {"agree": 3, "disagree": 0}}, "HSE06-D3(BJ) against r²SCAN+rVV10": {"on_each_member's_sign": {"agree": 3, "disagree": 0}, "on_each_pair's_order": {"agree": 3, "disagree": 0}, "mean_difference": 0.06, "mean_absolute_difference_as_percent_of_the_mean_size": 4.2, "mean_absolute_difference_in_changes_between_members_as_percent_of_their_mean_size": 20.0}, "rev-vdW-DF2 against r²SCAN+rVV10": {"on_each_member's_sign": {"agree": 3, "disagree": 0}, "on_each_pair's_order": {"agree": 3, "disagree": 0}, "mean_difference": -0.05, "mean_absolute_difference_as_percent_of_the_mean_size": 3.5, "mean_absolute_difference_in_changes_between_members_as_percent_of_their_mean_size": 8.6}, "RPBE against r²SCAN+rVV10": {"on_each_member's_sign": {"agree": 3, "disagree": 0}, "on_each_pair's_order": {"agree": 3, "disagree": 0}, "mean_difference": 0.147, "mean_absolute_difference_as_percent_of_the_mean_size": 10.3, "mean_absolute_difference_in_changes_between_members_as_percent_of_their_mean_size": 17.1}, "ωB97M-V on a cluster against r²SCAN+rVV10": {"on_each_member's_sign": {"agree": 3, "disagree": 0}, "on_each_pair's_order": {"agree": 3, "disagree": 0}, "mean_difference": 0.0467, "mean_absolute_difference_as_percent_of_the_mean_size": 3.3, "mean_absolute_difference_in_changes_between_members_as_percent_of_their_mean_size": 17.1}}}, {"quantity": "the saddle's energy from the gas, in eV", "methods_and_checks": ["Plane-wave PAW DFT on slabs in VASP 6.6.1, with no zero-point terms. A learned potential proposed the structures, r²SCAN+rVV10 converged them, and any other method is a single point on those. Where 17 saddles from the same search were set against experiments, mostly for small molecules on silicon and metals, r²SCAN+rVV10's energy from the gas was off by 0.38 eV on average (70% of their mean size), and too low in 16. Against seven measured activation energies of eliminations from silanes, halodisilanes and germanes in the gas, r²SCAN+rVV10 with zero-point terms was off by 0.18 eV on average (8%), and missed our mark on the changes between like reactions (0.28 eV off, or about 100% of their mean size). On those molecules ωB97M-V (7%) and CCSD(T) (5%) met our marks. The highest step of one atom's removal didn't predict the measured activation energies of eight whole etches of Si and SiO₂, and missed our mark. Three of those, all by halogens or their atoms, had a stage for which no path to a stable product was found, and the other five were off by 0.8 eV on average (about 80%). These checks, and any counts of repeated searches, are from calculations in our DFT code, another code. The quickest 26 of 28 steps that were searched afresh in both codes had the same sort of outcome, though in one a search found only a part of the path. Their r²SCAN+rVV10 barriers and other energies differed by a mean 0.018 eV (under 2%), and by at most 0.05 eV but for two reaction energies (0.13 and 0.28 eV), whose searches probably found different products. The other 2 weren't compared. RPBE has no dispersion term, so can put a state that dispersion binds, as it does a large adsorbed molecule, far too high. The methods' agreement is therefore also counted without it. A value “on a cluster” is a hybrid's on the slab, corrected to the named method on a cluster that is cut from it, and so isn't independent of that hybrid's."], "members": [{"member": "to *Ge (a back bond)", "note": "Its own record lists a doubt.", "r²SCAN+rVV10": 0.95, "HSE06-D3(BJ)": 1.07, "rev-vdW-DF2": 0.95, "RPBE": 1.46, "ωB97M-V on a cluster": 1.08}, {"member": "to *GeH (a dimer bond)", "note": "Its own record lists a doubt.", "r²SCAN+rVV10": 0.7, "HSE06-D3(BJ)": 0.79, "rev-vdW-DF2": 0.68, "RPBE": 1.26, "ωB97M-V on a cluster": 0.78}, {"member": "to *Si (a back bond)", "note": "Its own record lists a doubt.", "r²SCAN+rVV10": 1.06, "HSE06-D3(BJ)": 1.12, "rev-vdW-DF2": 1.05, "RPBE": 1.54, "ωB97M-V on a cluster": 1.16}], "agreement": {"margin": 0.03, "all methods but RPBE and ωB97M-V on a cluster": {"on_each_member's_sign": {"agree": 3, "disagree": 0}, "on_each_pair's_order": {"agree": 3, "disagree": 0}}, "all methods": {"on_each_member's_sign": {"agree": 3, "disagree": 0}, "on_each_pair's_order": {"agree": 3, "disagree": 0}}, "HSE06-D3(BJ) against r²SCAN+rVV10": {"on_each_member's_sign": {"agree": 3, "disagree": 0}, "on_each_pair's_order": {"agree": 3, "disagree": 0}, "mean_difference": 0.09, "mean_absolute_difference_as_percent_of_the_mean_size": 10.0, "mean_absolute_difference_in_changes_between_members_as_percent_of_their_mean_size": 16.7}, "rev-vdW-DF2 against r²SCAN+rVV10": {"on_each_member's_sign": {"agree": 3, "disagree": 0}, "on_each_pair's_order": {"agree": 3, "disagree": 0}, "mean_difference": -0.01, "mean_absolute_difference_as_percent_of_the_mean_size": 1.1, "mean_absolute_difference_in_changes_between_members_as_percent_of_their_mean_size": 5.6}, "RPBE against r²SCAN+rVV10": {"on_each_member's_sign": {"agree": 3, "disagree": 0}, "on_each_pair's_order": {"agree": 3, "disagree": 0}, "mean_difference": 0.517, "mean_absolute_difference_as_percent_of_the_mean_size": 57.2, "mean_absolute_difference_in_changes_between_members_as_percent_of_their_mean_size": 22.2}, "ωB97M-V on a cluster against r²SCAN+rVV10": {"on_each_member's_sign": {"agree": 3, "disagree": 0}, "on_each_pair's_order": {"agree": 3, "disagree": 0}, "mean_difference": 0.103, "mean_absolute_difference_as_percent_of_the_mean_size": 11.4, "mean_absolute_difference_in_changes_between_members_as_percent_of_their_mean_size": 13.9}}}, {"quantity": "the adsorption energy, in eV", "methods_and_checks": ["Plane-wave PAW DFT on slabs in VASP 6.6.1, with no zero-point terms. A learned potential proposed the structures, r²SCAN+rVV10 converged them, and any other method is a single point on those. Where 17 saddles from the same search were set against experiments, mostly for small molecules on silicon and metals, r²SCAN+rVV10's energy from the gas was off by 0.38 eV on average (70% of their mean size), and too low in 16. Against seven measured activation energies of eliminations from silanes, halodisilanes and germanes in the gas, r²SCAN+rVV10 with zero-point terms was off by 0.18 eV on average (8%), and missed our mark on the changes between like reactions (0.28 eV off, or about 100% of their mean size). On those molecules ωB97M-V (7%) and CCSD(T) (5%) met our marks. The highest step of one atom's removal didn't predict the measured activation energies of eight whole etches of Si and SiO₂, and missed our mark. Three of those, all by halogens or their atoms, had a stage for which no path to a stable product was found, and the other five were off by 0.8 eV on average (about 80%). These checks, and any counts of repeated searches, are from calculations in our DFT code, another code. The quickest 26 of 28 steps that were searched afresh in both codes had the same sort of outcome, though in one a search found only a part of the path. Their r²SCAN+rVV10 barriers and other energies differed by a mean 0.018 eV (under 2%), and by at most 0.05 eV but for two reaction energies (0.13 and 0.28 eV), whose searches probably found different products. The other 2 weren't compared. RPBE has no dispersion term, so can put a state that dispersion binds, as it does a large adsorbed molecule, far too high. The methods' agreement is therefore also counted without it. A value “on a cluster” is a hybrid's on the slab, corrected to the named method on a cluster that is cut from it, and so isn't independent of that hybrid's."], "members": [{"member": "to *Ge (a back bond)", "note": "Its own record lists a doubt.", "r²SCAN+rVV10": -0.53, "HSE06-D3(BJ)": -0.49, "rev-vdW-DF2": -0.48, "RPBE": -0.15, "ωB97M-V on a cluster": -0.47}, {"member": "to *GeH (a dimer bond)", "note": "Its own record lists a doubt.", "r²SCAN+rVV10": -0.53, "HSE06-D3(BJ)": -0.5, "rev-vdW-DF2": -0.48, "RPBE": -0.15, "ωB97M-V on a cluster": -0.47}, {"member": "to *Si (a back bond)", "note": "Its own record lists a doubt.", "r²SCAN+rVV10": -0.53, "HSE06-D3(BJ)": -0.49, "rev-vdW-DF2": -0.49, "RPBE": -0.16, "ωB97M-V on a cluster": -0.47}], "agreement": {"margin": 0.03, "all methods but RPBE and ωB97M-V on a cluster": {"on_each_member's_sign": {"agree": 3, "disagree": 0}, "on_each_pair's_order": {"agree": 0, "disagree": 0, "too_close_to_tell": 3}}, "all methods": {"on_each_member's_sign": {"agree": 3, "disagree": 0}, "on_each_pair's_order": {"agree": 0, "disagree": 0, "too_close_to_tell": 3}}, "HSE06-D3(BJ) against r²SCAN+rVV10": {"on_each_member's_sign": {"agree": 3, "disagree": 0}, "on_each_pair's_order": {"agree": 0, "disagree": 0, "too_close_to_tell": 3}, "mean_difference": 0.0367, "mean_absolute_difference_as_percent_of_the_mean_size": 6.9, "mean_absolute_difference_in_changes_between_members_as_percent_of_their_mean_size": null}, "rev-vdW-DF2 against r²SCAN+rVV10": {"on_each_member's_sign": {"agree": 3, "disagree": 0}, "on_each_pair's_order": {"agree": 0, "disagree": 0, "too_close_to_tell": 3}, "mean_difference": 0.0467, "mean_absolute_difference_as_percent_of_the_mean_size": 8.8, "mean_absolute_difference_in_changes_between_members_as_percent_of_their_mean_size": null}, "RPBE against r²SCAN+rVV10": {"on_each_member's_sign": {"agree": 3, "disagree": 0}, "on_each_pair's_order": {"agree": 0, "disagree": 0, "too_close_to_tell": 3}, "mean_difference": 0.377, "mean_absolute_difference_as_percent_of_the_mean_size": 71.1, "mean_absolute_difference_in_changes_between_members_as_percent_of_their_mean_size": null}, "ωB97M-V on a cluster against r²SCAN+rVV10": {"on_each_member's_sign": {"agree": 3, "disagree": 0}, "on_each_pair's_order": {"agree": 0, "disagree": 0, "too_close_to_tell": 3}, "mean_difference": 0.06, "mean_absolute_difference_as_percent_of_the_mean_size": 11.3, "mean_absolute_difference_in_changes_between_members_as_percent_of_their_mean_size": null}}}, {"quantity": "the reaction energy, in eV", "methods_and_checks": ["Plane-wave PAW DFT on slabs in VASP 6.6.1, with no zero-point terms. A learned potential proposed the structures, r²SCAN+rVV10 converged them, and any other method is a single point on those. Where 17 saddles from the same search were set against experiments, mostly for small molecules on silicon and metals, r²SCAN+rVV10's energy from the gas was off by 0.38 eV on average (70% of their mean size), and too low in 16. Against seven measured activation energies of eliminations from silanes, halodisilanes and germanes in the gas, r²SCAN+rVV10 with zero-point terms was off by 0.18 eV on average (8%), and missed our mark on the changes between like reactions (0.28 eV off, or about 100% of their mean size). On those molecules ωB97M-V (7%) and CCSD(T) (5%) met our marks. The highest step of one atom's removal didn't predict the measured activation energies of eight whole etches of Si and SiO₂, and missed our mark. Three of those, all by halogens or their atoms, had a stage for which no path to a stable product was found, and the other five were off by 0.8 eV on average (about 80%). These checks, and any counts of repeated searches, are from calculations in our DFT code, another code. The quickest 26 of 28 steps that were searched afresh in both codes had the same sort of outcome, though in one a search found only a part of the path. Their r²SCAN+rVV10 barriers and other energies differed by a mean 0.018 eV (under 2%), and by at most 0.05 eV but for two reaction energies (0.13 and 0.28 eV), whose searches probably found different products. The other 2 weren't compared. RPBE has no dispersion term, so can put a state that dispersion binds, as it does a large adsorbed molecule, far too high. The methods' agreement is therefore also counted without it. A value “on a cluster” is a hybrid's on the slab, corrected to the named method on a cluster that is cut from it, and so isn't independent of that hybrid's."], "members": [{"member": "to *Ge (a back bond)", "note": "Its own record lists a doubt. It's to the lowest product found. The path's own is -0.22 eV in r²SCAN+rVV10.", "r²SCAN+rVV10": -0.27, "HSE06-D3(BJ)": -0.1, "rev-vdW-DF2": -0.14, "RPBE": 0.33}, {"member": "to *GeH (a dimer bond)", "note": "Its own record lists a doubt.", "r²SCAN+rVV10": -1.06, "HSE06-D3(BJ)": -0.94, "rev-vdW-DF2": -0.92, "RPBE": -0.37, "ωB97M-V on a cluster": -1.12}, {"member": "to *Si (a back bond)", "note": "Its own record lists a doubt. It's to the lowest product found. The path's own is -0.52 eV in r²SCAN+rVV10.", "r²SCAN+rVV10": -0.58, "HSE06-D3(BJ)": -0.38, "rev-vdW-DF2": -0.48, "RPBE": -0.03}], "agreement": {"margin": 0.03, "all methods but RPBE and ωB97M-V on a cluster": {"on_each_member's_sign": {"agree": 3, "disagree": 0}, "on_each_pair's_order": {"agree": 3, "disagree": 0}}, "all methods": {"on_each_member's_sign": {"agree": 1, "disagree": 1, "too_close_to_tell": 1}, "on_each_pair's_order": {"agree": 3, "disagree": 0}}, "HSE06-D3(BJ) against r²SCAN+rVV10": {"on_each_member's_sign": {"agree": 3, "disagree": 0}, "on_each_pair's_order": {"agree": 3, "disagree": 0}, "mean_difference": 0.163, "mean_absolute_difference_as_percent_of_the_mean_size": 25.7, "mean_absolute_difference_in_changes_between_members_as_percent_of_their_mean_size": 10.1}, "rev-vdW-DF2 against r²SCAN+rVV10": {"on_each_member's_sign": {"agree": 3, "disagree": 0}, "on_each_pair's_order": {"agree": 3, "disagree": 0}, "mean_difference": 0.123, "mean_absolute_difference_as_percent_of_the_mean_size": 19.4, "mean_absolute_difference_in_changes_between_members_as_percent_of_their_mean_size": 5.1}, "RPBE against r²SCAN+rVV10": {"on_each_member's_sign": {"agree": 1, "disagree": 1, "too_close_to_tell": 1}, "on_each_pair's_order": {"agree": 3, "disagree": 0}, "mean_difference": 0.613, "mean_absolute_difference_as_percent_of_the_mean_size": 96.3, "mean_absolute_difference_in_changes_between_members_as_percent_of_their_mean_size": 17.7}}}]}